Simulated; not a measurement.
{"formula": "K2NaPuF6", "space_group": "P2_1/c", "property": "relaxed structure and formation energy", "method": {"name": "r²SCAN+U (U = 1 eV on Pu)", "program": "dft", "known_error": "On 18 oxides and halides of Np and Pu in our tests, each left out of the fit of its elements' energies, it missed measured formation enthalpies by 0.04 eV per atom on average, but, partly against estimated enthalpies, it put some halides 0.05 to 0.27 too low."}, "notes": ["A learned potential took the relaxation's first steps, and DFT finished it. No distortion of lower symmetry was looked for, except any that an order of spins or orbitals brings, so the crystal may be unstable against one.", "The values with spin–orbit coupling rest on a further run, with no atom moved and the spins started along c. All the others leave it out.", "The hull is built from a list of measured and predicted phases of these elements, in the same method. Most of those were relaxed by a learned potential and then loosely by DFT, which in a few left the potential's cell as it was.", "The energies of the metals with a U, and of O₂, F₂ and Cl₂, each have a shift that is fitted to measured formation enthalpies.", "The density takes Pu's mass number as 244.", "A label such as F1 counts that element's sites, in the structure's order.", "The formation energy is relative to bcc K, bcc Na, Pu's fitted energy and F₂'s fitted energy.", "Our list of phases has no other structure of this formula, so none was compared.", "The moments on plutonium are the spins alone, without the orbital moment, which opposes the spin and is usually as large or larger. The real moments on plutonium, and their order, may be quite different, or they may vanish. With five 5f electrons plutonium's real moment is about 1 μB at most, and with six it is zero, so a larger spin here doesn't mean a larger real moment.", "Plutonium has no stable isotope, so this crystal is radioactive.", "The formation energy isn't corrected for spin–orbit coupling.", "In our tests on NpO₂ and PuO₂, the gap in r²SCAN+U was 0.9 to 1.4 eV too narrow (against the measured gaps in McCleskey et al., J. Appl. Phys. 113, 013515, 2013).", "With spin–orbit coupling a gap in r²SCAN+U is usually too narrow, so it needn't be nearer the real one than the gap without.", "r²SCAN+U can choose the wrong magnetic order, or give one to a crystal that really has none."], "caution": "Some of these results are doubtful; see the notes after them.", "structure": {"cell": {"a": 6.209, "b": 6.322, "c": 10.574, "beta": 123.73}, "sites": [["K", "4e", 0.2241, 0.0491, 0.7443], ["Na", "2a", 0, 0, 0], ["Pu", "2d", 0.5, 0, 0.5], ["F", "4e", 0.153, 0.2082, 0.4464], ["F", "4e", 0.2347, 0.7164, 0.4418], ["F", "4e", 0.3511, 0.0399, 0.2504]], "relaxed_in": "r²SCAN+U (U = 1 eV on Pu)", "before_relaxation": {"source": "a calculated one from the Alexandria database", "space_group": "P2_1/c", "cell": {"a": 6.25, "b": 6.454, "c": 10.841, "beta": 124.21}, "sites": [["K", "4e", 0.2335, 0.047, 0.7508], ["Na", "2a", 0, 0, 0], ["Pu", "2d", 0.5, 0, 0.5], ["F", "4e", 0.1568, 0.2057, 0.4446], ["F", "4e", 0.2471, 0.7147, 0.448], ["F", "4e", 0.3508, 0.0436, 0.2533]]}}, "values": {"formation_energy_eV_per_atom": -3.428, "energy_above_hull_meV_per_atom": 50, "band_gap_eV": 2.32, "gap_is_direct": true, "least_direct_gap_eV": 2.32, "density_g_per_cm3": 4.42, "volume_Å3_per_atom": 17.26, "magnetic_order": "ferromagnetic", "kind_of_order_is_decided_in_this_method": false, "net_moment_μB_per_formula_unit": 5.0, "band_gap_with_spin_orbit_eV": 2.09, "dimensions_of_bonding": 3, "is_polar": false, "nearest_neighbours_Å": {"Pu–F": 2.28, "Na–F": 2.29, "K–F": 2.64}, "neighbours": {"K": "8 F at 2.64 to 3.32 Å [1 more F at 3.65 Å]", "Na": "6 F (2 at 2.29, 2 at 2.32 and 2 at 2.33 Å) [NaF₆ octahedron, angles 86 to 94°]", "Pu": "6 F (4 at 2.28 and 2 at 2.31 Å) [PuF₆ octahedron, angles 86 to 94°]", "F1": "1 Na at 2.29 Å, 1 Pu at 2.31 Å and 3 K (1 at 2.64, 1 at 2.86 and 1 at 3.10 Å)", "F2": "1 Pu at 2.28 Å, 1 Na at 2.32 Å and 3 K (1 at 2.65, 1 at 2.82 and 1 at 3.32 Å)", "F3": "1 Pu at 2.28 Å, 1 Na at 2.33 Å and 2 K at 2.67 and 2.71 Å"}, "shortest_distances_of_other_pairs_Å": {"K–Na": 3.57, "K–Pu": 3.64}, "lowest_mixture_of_other_formulas": [{"formula": "KPuF4", "space_group": "Pnma", "share_of_atoms": 0.6, "formation_energy_eV_per_atom": -3.829, "structure_is_by_analogy": true}, {"formula": "KF", "space_group": "Fm-3m", "share_of_atoms": 0.2, "formation_energy_eV_per_atom": -2.939, "structure_is_from": "the Materials Project"}, {"formula": "NaF", "space_group": "Fm-3m", "share_of_atoms": 0.2, "formation_energy_eV_per_atom": -2.962, "structure_is_from": "the Materials Project"}], "energy_above_that_mixture_meV_per_atom": 50}, "notes_on_the_results": {"notes": ["The lowest orders that were compared lie within 1 meV per magnetic atom of each other, so in this method the crystal would order only below about 10 K, if at all, unless other pairs of spins couple more strongly.", "Through its 6 F, Na shares corners with 6 Pu. Through its 6 F, Pu shares corners with 6 Na. That count leaves out K.", "The magnetic order is undecided, since the lowest states are too close to rank with confidence.", "Occupations of the f shells' natural orbitals, out of 1 for each spin, with U = 1 eV on Pu: Pu, majority 1.00, 0.99 × 4, 0.06 × 2 and minority 0.05, 0.04 × 2, 0.02 × 3, 0.00. These 5f orbitals are found without spin–orbit coupling, which would mix them, so the real states are combinations of them.", "The electrons with a U may settle in several states, and this is the lowest that a search found in this cell.", "The band gap is direct, at the zone-boundary point k = (0, 0.5, 0.5). Both edges of the gap belong to the majority spin. The valence bands are as high at the zone-boundary point k = (0.5, 0, 0), to within 0.01 eV. Here k is in the reciprocal axes of the conventional cell."]}, "run_times": {"relaxation_and_ground_state": ["The learned potential PET-OMat, first guess at the structure, which DFT may not use (20 atoms): 10 s on 4 vCPUs (Intel Xeon).", "r²SCAN+U single point, 9 runs (20 atoms, spin-polarised): from 42 s (18 k-points, light settings) to 10 min (36 k-points) on 4 vCPUs (Intel Xeon), summing to 23 min.", "r²SCAN+U single point, 10 runs (spin-polarised): from 43 s (20 atoms, 36 k-points, light settings) to 11 min (40 atoms, 60 k-points) on 16 vCPUs (Intel Xeon), summing to 22 min.", "r²SCAN+U search for the lowest filling of the orbitals, 2 runs (20 atoms, 8 k-points, spin-polarised, light settings): 45 s to 3.4 min each on 4 vCPUs (Intel Xeon).", "r²SCAN+U relaxation (20 atoms, 36 k-points, spin-polarised, 10 steps): 6.0 min on 16 vCPUs (Intel Xeon).", "r²SCAN+U single point with band energies, 3 runs (20 atoms, spin-polarised): from 35 s (24 k-points, bands at 18 k-points) to 96 s (120 k-points, bands at 75 k-points) on 16 vCPUs (Intel Xeon), summing to 3.2 min.", "r²SCAN+U+SOC single point with band energies, 2 runs (20 atoms, 24 k-points): 3.6 min (bands at 18 k-points) and 13 min (with a search for the band edges over many further k-points) on 16 vCPUs (Intel Xeon).", "Together these used 15 vCPU-hours."]}}